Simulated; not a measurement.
{"formula": "HfMnAu4", "space_group": "C2/m", "property": "magnetic moments under pressure", "method": {"name": "r²SCAN, from cells of slightly less and more volume with the shape and atoms relaxed, at 0 K", "program": "dft", "known_error": "In our tests of r²SCAN on three strongly magnetic metals, the net moment's fall with pressure was within 12% of the measured one in two of them, but three times too small in YFe₂, and in 29 crystals whose d ln m/d ln V was 1 or more, another meta-GGA found no magnetic order in half, and typically differed by a factor of two in the rest."}, "notes": ["The values leave out spin–orbit coupling.", "The remaining notes are on the crystal's structure and ground state.", "r²SCAN can give a metal moments that are too large, or that the real one lacks, and can choose the wrong order."], "values": {"log_moment_slope_with_log_volume": 0.26, "hydrostatic_bulk_modulus_GPa": 144}, "structure": {"cell": {"a": 9.353, "b": 3.511, "c": 6.949, "beta": 111.42}, "sites": [["Hf", "2a", 0, 0, 0], ["Mn", "2c", 0, 0, 0.5], ["Au", "4i", 0.3358, 0, 0.1707], ["Au", "4i", 0.338, 0, 0.6656]], "relaxed_in": "r²SCAN", "starting_structure": "a guess, made by putting other elements into another crystal's structure, and relaxing or resizing it with learned potentials"}, "ground_state": {"method": "r²SCAN", "program": "dft", "energy_above_hull_meV_per_atom": 0, "magnetic_order": "ferromagnetic"}, "notes_on_the_results": {"notes": ["With 2% less and more volume (steps of 0.02 in ln V), and the shape and atoms relaxed, in the same magnetic order, the pressure changes by +3.03 and −2.71 GPa, which is a bulk modulus of 144 GPa. Each 1% of volume changes a by 0.24%, b by 0.31% and c by 0.49%, and the angles too.", "The integral of the spin density's size, which is 0.82 μB per atom, changes by −0.53% when squeezed and by +0.51% when stretched, so d ln m/d ln V is 0.26. The net moment changes by −0.018 and +0.020 μB per formula unit."]}, "run_times": {"this_property": ["r²SCAN relaxation in a fixed cell, 9 runs (6 atoms, 945 k-points, spin-polarised): from 22 s (1 step) to 44 s (3 steps) on 16 vCPUs (AMD EPYC), summing to 4.8 min."]}}